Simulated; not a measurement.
{"formula": "TaC", "space_group": "Fm-3m", "property": "relaxed structure and ground state", "method": {"name": "vdW-DF2", "program": "VASP 6.6.1", "in_general": "The crystal is relaxed with density functional theory in VASP, a plane-wave PAW code, using vdW-DF2, a nonlocal van der Waals functional, with spin. DFT starts from a learned potential's guess (PET-MAD or PET-OMat) where that lies near the starting structure, and from the starting structure too where the guess goes far. A few collinear magnetic orders are tried wherever a moment survives, and the relaxation keeps the starting symmetry unless such an order lowers it. All this is at 0 K, for perfectly ordered crystals, without zero-point energy, spin–orbit coupling or a Hubbard U. VASP gives the energies, forces and stresses, and our own optimiser moves the atoms and the cell, with the stress corrected for the finite cutoff."}, "values": {"volume_Å3_per_atom": 11.81, "density_g_per_cm3": 13.57, "formation_energy_eV_per_atom": -0.433, "band_gap_eV": 0.0, "magnetic_order": "none"}, "structure": {"cell": {"a": 4.554}, "sites": [["Ta", "4a", 0, 0, 0], ["C", "4b", 0.5, 0.5, 0.5]], "relaxed_in": "vdW-DF2", "starting_structure": "a measured one from the Crystallography Open Database", "before_relaxation": {"space_group": "Fm-3m", "cell": {"a": 4.454}, "sites": [["Ta", "4a", 0, 0, 0], ["C", "4b", 0.5, 0.5, 0.5]]}}, "measured": ["Measured at an unlisted temperature: a = 4.454 Å (Wyckoff, Crystal Structures, volume 1, 1963; COD 9008731). The relaxed volume is 6.9% larger."], "notes_on_the_results": {"notes": ["Relaxed TaC: space group Fm-3m, 2 atoms in the primitive cell, 11.81 Å³ per atom, 13.57 g/cm³", "Neighbours: Ta has 6 C at 2.28 Å and 12 Ta at 3.22 Å [TaC₆ octahedron]. C has 6 Ta at 2.28 Å.", "Formation energy: −0.433 eV per atom, from bcc Ta (space group Im-3m) and graphite (space group P6_3/mmc).", "Magnetism: no moments. No lower state came from starting with parallel spins.", "Band gap (vdW-DF2): none, so it is a metal. The density of states at the Fermi level, averaged over about 0.1 eV, is 0.35 per eV per atom."]}, "run_times": {"this_calculation": ["VASP, vdW-DF2 single point, 3 runs (2 atoms, light settings): from 12 s (12×12×12 k-mesh, spin-polarised) to 17 s (12×12×12 k-mesh) on 16 vCPUs, summing to 44 s.", "The learned potential PET-OMat, finite-difference Hessian to precondition DFT's relaxation, 2 runs (2 atoms): 8 to 11 s each on 4 vCPUs (AMD EPYC).", "VASP, vdW-DF2 relaxation, 2 runs (2 atoms, 3 steps): 36 s (12×12×12 k-mesh) and 37 s (17×17×17 k-mesh) on 16 vCPUs.", "VASP, vdW-DF2 single point with band energies (2 atoms, 12×12×12 k-mesh, bands at 145 k-points): 2.5 min on 16 vCPUs (AMD EPYC).", "Together these used 73 vCPU-minutes."]}}